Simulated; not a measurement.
{"formula": "Tl2MgNp3O12", "space_group": "P-1", "property": "magnetic ground state among collinear orders", "method": {"name": "r²SCAN+U (U = 1 eV on Np)", "program": "dft", "known_error": "Our tests don't give its error for the magnetic order of a compound of Np or Pu, and it can choose the wrong order, or give one to a crystal that really has none."}, "notes": ["The moments are spins alone, and a site's is that within a sphere whose radius is about 0.4 of its atom's shortest bond.", "A label such as Np3 counts that element's sites, in the structure's order.", "The values with spin–orbit coupling rest on a further run, with no atom moved and the spins started along c. All the others leave it out. A small change in an actinide's spin doesn't show that the coupling matters little.", "The moments on neptunium are the spins alone, without the orbital moment, which opposes the spin and is usually as large or larger. The real moments on neptunium, and their order, may be quite different, or they may vanish.", "With spin–orbit coupling a gap in r²SCAN+U is usually too narrow, so it needn't be nearer the real one than the gap without.", "With a U, an order of the f orbitals can distort a crystal far more than it really does."], "caution": "Some of these results are doubtful; see the notes after them.", "structure": {"cell": {"a": 7.389, "b": 7.401, "c": 7.465, "alpha": 64.67, "beta": 64.7, "gamma": 64.91}, "sites": [["Tl", "2i", 0.4914, 0.6586, 0.7026], ["Mg", "1a", 0, 0, 0], ["Np", "1b", 0, 0, 0.5], ["Np", "1c", 0, 0.5, 0], ["Np", "1d", 0.5, 0, 0], ["O", "2i", 0.0555, 0.0574, 0.6855], ["O", "2i", 0.0692, 0.6849, 0.0497], ["O", "2i", 0.0719, 0.6624, 0.7026], ["O", "2i", 0.2987, 0.9364, 0.344], ["O", "2i", 0.3138, 0.9472, 0.9315], ["O", "2i", 0.3355, 0.3139, 0.9428]], "relaxed_in": "r²SCAN+U (U = 1 eV on Np)", "starting_structure": "a calculated one from the Alexandria database"}, "values": {"magnetic_order": "ferromagnetic", "kind_of_order_is_decided_in_this_method": false, "net_moment_μB_per_formula_unit": 1.0, "magnetisation_T": 0.037, "site_moments_μB": {"Np3": 0.92, "O5": -0.04, "O6": -0.05}, "with_spin_orbit": {"sizes_of_spin_moments_μB": {"Np": {"from": 0.0, "to": 0.85}}, "net_spin_moment_μB_per_formula_unit": 0.94}, "without_it_on_the_same_k_points": {"sizes_of_spin_moments_μB": {"Np": {"from": 0.0, "to": 0.92}}, "net_spin_moment_μB_per_formula_unit": 1.0}, "list_of_orders": [{"order": "parallel spins", "energy_meV_per_magnetic_atom": 0}, {"order": "spins opposed in all of the Np3–Np3 pairs at 7.40 Å and all at 7.46 Å", "energy_meV_per_magnetic_atom": 0.0}, {"order": "spins opposed in none of the Np3–Np3 pairs at 7.40 Å and all at 7.46 Å", "energy_meV_per_magnetic_atom": 0.1}, {"order": "spins opposed in half of the Np3–Np3 pairs at 7.40 Å and none at 7.46 Å", "energy_meV_per_magnetic_atom": 0.1}]}, "ground_state": {"method": "r²SCAN+U", "program": "dft", "energy_above_hull_meV_per_atom": 98}, "notes_on_the_results": {"notes": ["By their coarse meshes of k-points, the list's energies can be several meV off.", "The crystal's relaxation moved far from the starting structure.", "The crystal's relaxation began in space group R-3m with 18 atoms in the primitive cell, and didn't keep that symmetry.", "The magnetic order is undecided, since the lowest states are too close to rank with confidence. One of them has opposed spins and no net moment, and the values are for another. The spins lie 7.4 Å or more apart and hardly couple, so they would be paramagnetic at all but the lowest temperatures.", "This is the lowest state found from nine collinear starts. The list's distances and energies, per magnetic atom, are from rougher runs with fewer k-points, on the structure relaxed from parallel spins. With the full k-points, and relaxed only where that promised a gain, the best other state lies within 0.1 meV per magnetic atom of it. The gap depends on the order: in r²SCAN+U and on the same k-points, another state, with opposed spins and no net moment, has a gap that is 0.05 eV wider. The list leaves out further states, from +0.1 up. The atoms that count as magnetic here are 1/3 of the Np.", "The electrons with a U may settle in several states, and this is the lowest that a search found in this cell. The orbitals with a U have less symmetry than the starting structure, and the atoms were free to follow."]}}